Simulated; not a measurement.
{"formula": "CsCuZrS3", "space_group": "Cmcm", "property": "relaxed structure and ground state", "method": {"name": "MS2", "program": "VASP 6.6.1", "in_general": "The crystal is relaxed with density functional theory in VASP, a plane-wave PAW code, using MS2, a meta-GGA functional, with spin. DFT starts from a learned potential's guess (PET-MAD or PET-OMat) where that lies near the starting structure, and from the starting structure too where the guess goes far. A few collinear magnetic orders are tried wherever a moment survives, and the relaxation keeps the starting symmetry unless such an order lowers it. All this is at 0 K, for perfectly ordered crystals, without zero-point energy, spin–orbit coupling, a Hubbard U or long-range dispersion forces. VASP gives the energies, forces and stresses, and our own optimiser moves the atoms and the cell, with the stress corrected for the finite cutoff. In our tests, runs on one structure settled in states up to 0.17 eV per atom apart, and volumes were up to 8% too small."}, "structure": {"cell": {"a": 3.771, "b": 15.547, "c": 9.791}, "sites": [["Cs", "4c", 0, 0.2562, 0.25], ["Cu", "4c", 0, 0.5318, 0.25], ["Zr", "4a", 0, 0, 0], ["S", "4c", 0, 0.9435, 0.25], ["S", "8f", 0, 0.39, 0.5522]], "relaxed_in": "MS2", "starting_structure": "a calculated one from the Alexandria database", "before_relaxation": {"space_group": "Cmcm", "cell": {"a": 3.808, "b": 15.649, "c": 9.885}, "sites": [["Cs", "4c", 0, 0.2571, 0.25], ["Cu", "4c", 0, 0.532, 0.25], ["Zr", "4a", 0, 0, 0], ["S", "4c", 0, 0.9441, 0.25], ["S", "8f", 0, 0.3905, 0.5526]]}}, "values": {"volume_Å3_per_atom": 23.92, "density_g_per_cm3": 4.44, "formation_energy_eV_per_atom": -1.381, "band_gap_eV": 0.81, "least_direct_gap_eV": 0.81, "magnetic_order": "none"}, "notes_on_the_results": {"notes": ["Relaxed CsCuZrS₃: space group Cmcm, 12 atoms in the primitive cell, 23.92 Å³ per atom, 4.44 g/cm³", "Neighbours: Cs has 8 S (2 at 3.47, 4 at 3.53 and 2 at 3.62 Å). Cu has 4 S (2 at 2.29 and 2 at 2.33 Å) and 4 Zr at 3.13 Å [CuS₄ tetrahedron, angles 108 to 116°]. Zr has 6 S at 2.60 Å and 4 Cu at 3.13 Å [ZrS₆ octahedron, angles 87 to 93°]. S1 has 2 Cu at 2.33 Å (108° apart), 2 Zr at 2.60 Å and 2 Cs at 3.47 Å. S2 has 1 Cu at 2.29 Å, 2 Zr at 2.60 Å and 3 Cs (2 at 3.53 and 1 at 3.62 Å). The shortest Cs–Cs distance is 3.77 Å, Cu–Cu 3.77 Å, Zr–Zr 3.77 Å and Cs–Cu 3.97 Å.", "Formation energy: −1.381 eV per atom, from bcc Cs (space group Im-3m), fcc Cu (space group Fm-3m), hcp Zr (space group P6_3/mmc) and orthorhombic S₈ (space group Fddd).", "Magnetism: no moments survive from a start with parallel spins.", "Band gap (MS2): 0.81 eV, direct, at Γ."]}, "run_times": {"this_calculation": ["The learned potential PET-MAD, first guess at the structure, which DFT may not use (12 atoms): 10 s on 4 vCPUs (Intel Xeon).", "VASP, MS2 single point (12 atoms, 20 k-points, spin-polarised, light settings): 6.5 min on 4 vCPUs (AMD EPYC).", "VASP, MS2 single point, 2 runs (12 atoms): 3.1 min (81 k-points) and 4.4 min (80 k-points) on 16 vCPUs (AMD EPYC).", "The learned potential PET-OMat, finite-difference Hessian to precondition DFT's relaxation (12 atoms): 10 s on 4 vCPUs (AMD EPYC).", "VASP, MS2 relaxation (12 atoms, 48 k-points, 3 steps): 13 min on 16 vCPUs (AMD EPYC).", "VASP, MS2 single point with band energies (12 atoms, 80 k-points, bands at 122 k-points): 14 min on 16 vCPUs (AMD EPYC).", "Together these used 9.7 vCPU-hours."]}}